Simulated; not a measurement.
{"formula": "Pr9Sb5O5", "space_group": "P4/n", "property": "Bader charges", "method": {"name": "r²SCAN+rVV10, with Bader's analysis of the density", "program": "our DFT code", "known_error": "In our tests on ten compounds of lanthanides with 4f in the core, our DFT code's charge on the lanthanide was 0.03 to 0.08 e higher than VASP's, and no other element's differed by more."}, "notes": ["Sites are numbered by element in the order of the structure's list, and are given only where an element's atoms differ by 0.05 e or more.", "A Bader charge is not an oxidation state: in a salt it's usually smaller, and in an alloy it also counts how the atoms share the space.", "Our own script averages the atoms' charges, and gives any maximum of the density on a bond between two like atoms of a non-metal or metalloid to those atoms.", "Electrons between the atoms, as in an electride, count as an atom's unless the density has a maximum there.", "The values leave out spin–orbit coupling.", "The remaining notes are on the crystal's structure and ground state.", "Pr is calculated as trivalent, with its 4f electrons held in the core, so their moment and levels are left out. Its PAW file is pslibrary's, regenerated with an added f projector that was set by agreement with VASP.", "The ground state's values with spin–orbit coupling are our DFT code's without it, plus the changes that VASP finds in r²SCAN, since our DFT code can't add it with our PAW files that hold 4f electrons in the core."], "values": {"mean_charges_e": {"Pr": 1.78, "Sb": -1.77, "O": -1.43}, "charges_of_unlike_sites_e": {"Pr1": 1.64, "Pr2": 1.95, "Pr3": 1.65}, "mean_basin_volumes_Å3": {"Pr": 21.3, "Sb": 45.2, "O": 14.4}}, "structure": {"origin_choice": 2, "cell": {"a": 10.285, "c": 9.262}, "sites": [["Pr", "2c", 0.25, 0.25, 0.1675], ["Pr", "8g", 0.0235, 0.1686, 0.5013], ["Pr", "8g", 0.0462, 0.6469, 0.1546], ["Sb", "2c", 0.25, 0.25, 0.814], ["Sb", "8g", 0.0531, 0.653, 0.7988], ["O", "2c", 0.25, 0.25, 0.4324], ["O", "8g", 0.025, 0.6289, 0.4094]], "relaxed_in": "r²SCAN+rVV10", "starting_structure": "a measured one from the Crystallography Open Database"}, "ground_state": {"method": "r²SCAN+rVV10", "program": "our DFT code", "energy_above_hull_meV_per_atom": 0, "magnetic_order_without_4f_moments": "none"}, "run_times": {"this_property": ["Our DFT code, r²SCAN+rVV10 single point with Bader charges (38 atoms, 96 k-points): 40 s on 16 vCPUs (AMD EPYC)."]}}